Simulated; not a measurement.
{"formula": "Y2Mn2Co15", "space_group": "R-3m", "property": "electric field gradients and quadrupole couplings", "method": {"name": "r²SCAN", "program": "dft", "known_error": "In our tests on 74 crystals, none a known magnet or with a U, 83 quadrupole couplings lay typically 10% from the measured ones, but small ones can be far off, and in four salts with nearly degenerate d orbitals Fe's Mössbauer splittings were mostly 1.6 to 3 times too large."}, "notes": ["The gradients are for atoms at rest. Vzz is the tensor's principal value of largest size. A coupling is the size of eQVzz/h, for the isotope's tabulated quadrupole moment Q (Stone, IAEA, INDC(NDS)-0833, 2021). A site's number counts its element's sites in the structure's order.", "The gradients are those of the magnetic state, whose order, uneven filling of the orbitals or slight distortion can give a site a gradient or an asymmetry that the structure's symmetry forbids. Where it makes a site's atoms differ, the largest is given. An NQR line leaves out the hyperfine field of that order, which would split it.", "The remaining notes are on the crystal's structure and ground state.", "r²SCAN puts the magnetic metals Cr, Fe and Co too low in energy beside many of their compounds, so one that has been made can seem unstable, most of all where that element is among its competing phases.", "r²SCAN can give a metal moments that are too large, or that the real one lacks, and can choose the wrong order."], "caution": "Some of these results are doubtful; see the notes after them.", "structure": {"cell": {"a": 8.345, "c": 12.166}, "sites": [["Y", "6c", 0, 0, 0.3497], ["Mn", "6c", 0, 0, 0.1047], ["Co", "9d", 0.5, 0, 0.5], ["Co", "18f", 0.2847, 0, 0], ["Co", "18h", 0.1648, 0.8352, 0.4837]], "relaxed_in": "r²SCAN", "starting_structure": "a calculated one from the Alexandria database"}, "values": {"sites": {"Y": {"Vzz_1e21_V_per_m2": 2.99, "asymmetry": 0.0}, "Mn": {"Vzz_1e21_V_per_m2": 4.08, "asymmetry": 0.0, "isotope": "55Mn", "quadrupole_coupling_size_MHz": 32.5, "highest_NQR_line_MHz": 9.76}, "Co1": {"Vzz_1e21_V_per_m2": 5.84, "asymmetry": 0.37, "Vzz_axis": "at 64° to its shortest bond (to Co)", "isotope": "59Co", "quadrupole_coupling_size_MHz": 59.3, "highest_NQR_line_MHz": 12.5}, "Co2": {"Vzz_1e21_V_per_m2": -3.01, "asymmetry": 0.62, "Vzz_axis": "along c", "isotope": "59Co", "quadrupole_coupling_size_MHz": 30.6, "highest_NQR_line_MHz": 6.29}, "Co3": {"Vzz_1e21_V_per_m2": 5.34, "asymmetry": 0.09, "Vzz_axis": "at 62° to its shortest bond (to Co)", "isotope": "59Co", "quadrupole_coupling_size_MHz": 54.2, "highest_NQR_line_MHz": 11.6}}}, "ground_state": {"method": "r²SCAN", "program": "dft", "energy_above_hull_meV_per_atom": 2, "magnetic_order": "ferromagnetic"}, "notes_on_the_results": {"notes": ["By Löwdin's projections, Co1's d orbitals hold 7.79 electrons, and dxy + dx²−y² − (dxz + dyz)/2 − dz² is +0.07, with z along the axis of Vzz; Co2's d orbitals hold 7.77 electrons, and dxy + dx²−y² − (dxz + dyz)/2 − dz² is +0.02, with z along the axis of Vzz; Co3's d orbitals hold 7.77 electrons, and dxy + dx²−y² − (dxz + dyz)/2 − dz² is +0.09, with z along the axis of Vzz. These counts move charge from anions to cations, so they compare only between sites with like neighbours, and to about 0.03 electron. A positive imbalance makes Vzz more positive, but uneven p orbitals, which aren't counted, often outweigh it.", "At Y and Mn, a coarser mesh of k-points may change the gradient by up to a quarter, or by 0.04 × 10²¹ V/m² where it is small."]}, "run_times": {"this_property": ["r²SCAN single point with electric field gradients, 2 runs (19 atoms, spin-polarised): 44 s (400 k-points) and 90 s (864 k-points) on 16 vCPUs (AMD EPYC).", "r²SCAN single point (19 atoms, 400 k-points, spin-polarised): 50 s on 16 vCPUs (AMD EPYC).", "Together these used 49 vCPU-minutes."]}}